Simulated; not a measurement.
{"formula": "ZnCr2SnO6", "space_group": "R3", "property": "Mössbauer parameters", "of": {"nucleus": "119Sn"}, "method": {"name": "r²SCAN", "program": "dft", "known_error": "In our tests its isomer shifts missed 27 measured ones by 0.12 mm/s on average, and its splittings were typically a quarter off, and too large for tin(II)."}, "notes": ["Those differ slightly, which adds to the error of any difference between the runs, and can by itself fail a check.", "The parameters are for atoms at rest. Velocities are for the γ ray of 23.87 keV. They are calculated without the U, on the structure and in the magnetic order that r²SCAN+U gave. The splitting has the sign of eQVzz, for the excited level's tabulated quadrupole moment Q of −132 mb (Stone, IAEA, INDC(NDS)-0833, 2021).", "The hyperfine field rests on the calculated magnetic order, leaves out its orbital and dipolar parts, and isn't given as a value. At Sb in Pd₂MnSb it was 15% too large (Phys. Rev. C 13, OSTI 7362589).", "The isomer shift is against CaSnO₃ or SnO₂, from the density at the nucleus by a straight line that is fitted to the measured shifts of 27 sites. How well it ranks similar crystals hasn't been tested.", "Spin–orbit coupling is left out, which can move the gradients at and beside Sn. In our tests it moved some heavy elements' by next to nothing, and Bi's in Bi₂Se₃ by over half.", "The gradients are those of the magnetic state, whose order, uneven filling of the orbitals or slight distortion can give a site a gradient or an asymmetry that the structure's symmetry forbids.", "The remaining notes are on the crystal's structure and ground state.", "In our tests on oxides, the gap in r²SCAN with a U missed measured ones by 0.5 eV on average, and was about as often too wide as too narrow.", "r²SCAN+U can choose the wrong magnetic order, or give one to a crystal that really has none."], "structure": {"cell": {"a": 5.142, "c": 13.744}, "sites": [["Zn", "3a", 0, 0, 0], ["Cr", "3a", 0, 0, 0.2149], ["Cr", "3a", 0, 0, 0.7165], ["Sn", "3a", 0, 0, 0.5111], ["O", "9b", 0.0388, 0.6853, 0.7877], ["O", "9b", 0.047, 0.3574, 0.2858]], "relaxed_in": "r²SCAN+U (U = 1 eV on Cr)", "starting_structure": "a calculated one from the Alexandria database"}, "values": {"sites": {"Sn": {"isomer_shift_mm_per_s": 0.32, "quadrupole_splitting_mm_per_s": -0.52, "Vzz_1e21_V_per_m2": 6.25, "asymmetry": 0, "Vzz_axis": "along c", "contact_hyperfine_field_T": null}}}, "ground_state": {"method": "r²SCAN+U", "program": "dft", "energy_above_hull_meV_per_atom": 104, "magnetic_order": "ferromagnetic"}, "notes_on_the_results": {"notes": ["At Sn the calculation gives a contact hyperfine field of +48.3 T, counted as positive along the crystal's net spin moment.", "By Löwdin's projections, Sn's valence shell holds 0.86 s and 1.51 p electrons, of which the p orbital along the axis of Vzz holds 0.49 electrons, and the two across it 0.51 each on average. These counts move charge from anions to cations, so they compare only between sites with like neighbours, and to about 0.03 electron. In our tests an imbalance of under 0.2 electron followed the gradient poorly. In a few test crystals an s electron was worth about +3.6 mm/s of shift, and a p electron −0.4."]}, "run_times": {"this_property": ["r²SCAN single point (10 atoms, 98 k-points, spin-polarised): 9 s on 4 vCPUs (AMD EPYC).", "r²SCAN single point (10 atoms, 432 k-points, spin-polarised): 13 s on 16 vCPUs (AMD EPYC).", "r²SCAN single point with electric field gradients (10 atoms, 432 k-points, spin-polarised): 30 s on 16 vCPUs (AMD EPYC).", "r²SCAN single point (10 atoms, 432 k-points, spin-polarised): 24 s on 16 vCPUs (AMD EPYC).", "Together these used 18 vCPU-minutes."]}}